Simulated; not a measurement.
{"formula": "Pt2Ge", "space_group": "P4/nmm", "property": "plasma frequency and Fermi velocity", "method": {"name": "r²SCAN", "program": "The DFT code and BoltzTraP2 26.3.1", "known_error": "In our tests on 28 metals, its plasma frequencies missed the measured ones by 13% in the median and were mostly too high, most of all in the magnets Fe and FeSn, at 1.7 and 2.6 times the measured."}, "notes": ["BoltzTraP2 interpolated the bands from 495 irreducible k-points. The sums over the Fermi surface are at 300 K, without spin–orbit coupling. The plasma frequency is Drude's, unscreened. All electrons are taken to have one mean free path λ, which isn't calculated. Correlations that make electrons heavier are left out."], "structure": {"origin_choice": 2, "cell": {"a": 3.859, "c": 6.393}, "sites": [["Pt", "2a", 0.75, 0.25, 0], ["Pt", "2c", 0.25, 0.25, 0.3675], ["Ge", "2c", 0.25, 0.25, 0.7376]], "relaxed_in": "r²SCAN", "starting_structure": "a calculated one from the Alexandria database"}, "values": {"plasma_frequency_eV": 3.33, "rms_fermi_velocity_1e5_m_per_s": 6.48, "resistivity_times_mean_free_path_1e-16_ohm_m2": 31.2, "lowest_plasma_frequency_eV": 2.66, "highest_plasma_frequency_eV": 3.62, "resistivity_times_mean_free_path_along_best_axis_1e-16_ohm_m2": 26.1, "resistivity_times_mean_free_path_along_worst_axis_1e-16_ohm_m2": 51.3}, "ground_state": {"method": "r²SCAN", "program": "dft", "energy_above_hull_meV_per_atom": 112, "magnetic_order": "none"}, "notes_on_the_results": {"notes": ["The plasma frequency is 3.62 eV in the ab plane and 2.66 along c, with a root mean square of 3.33. On their own k-mesh, these sums have 0.16 states per eV and atom at the Fermi level.", "The resistivity times λ is 26.1 × 10⁻¹⁶ Ω m² in the ab plane and 51.3 along c, with a harmonic mean of 31.2.", "The remaining notes are on the crystal's structure and ground state.", "The crystal lies 112 meV per atom above another structure of this formula, one built by analogy with a form of Pt₂Si, in space group I4/mmm."]}, "run_times": {"this_property": ["r²SCAN single point with band energies, 4 runs (6 atoms, 486 k-points): from 21 s (bands at 84 k-points) to 31 s (bands at 196 k-points) on 4 vCPUs (AMD EPYC), summing to 99 s.", "r²SCAN single point with band energies (6 atoms, 486 k-points, bands at 495 k-points): 9 s on 16 vCPUs (Intel Xeon).", "BoltzTraP2, band interpolation and Boltzmann transport, 3 runs (6 atoms, 4 bands): from 8 s (84 irreducible k-points) to 9 s (495 irreducible k-points) on 4 vCPUs (Intel Xeon), summing to 26 s.", "Together these used 11 vCPU-minutes."]}}